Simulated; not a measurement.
{"film": "amorphous In–Zn oxide (In:Zn = 5:1)", "defect": "an oxygen vacancy", "method": "Plane-wave PAW DFT in VASP 6.6.1, with the potentials In_d, Ga_d_GW, Zn, O and H, at 450 eV, in a periodic amorphous cell of about 72 metal atoms, made self-consistent at the one k-point (¼, ¼, ¼). Each run begins with a rough one in PBEsol, which in a charged cell gives a BRMIX warning, as it starts from neutral atoms. Every run is a single point at a structure that r²SCAN relaxed in our DFT code, in a cell that a learned potential had quenched. A defect's structure is a minimum from a search about one site. It needn't be the lowest there, nor its charge the stable one. The cell has one defect for about 100 O, and a uniform background cancels any charge. Its O are matched to the perfect film's by the least movement, which also names any vacant site, and a distance from the defect is from the nearest of that site and its H. r²SCAN and LAK are meta-GGAs, and HSE06 is a screened hybrid. A quadrupole coupling, as NMR sees it, is C_Q = eQV_zz/h, where V_zz is the largest principal value in size of the electric field gradient at the nucleus, with the atoms at rest and no spin. η is that tensor's asymmetry, from 0 to 1, and near 1 the sign of C_Q means little. Q is 2.85783 for ²H, −25.58 for ¹⁷O, 772 for ¹¹⁵In, 107 for ⁷¹Ga and 122 for ⁶⁷Zn, in mb (Pyykkö, Mol. Phys. 116, 1328, 2018), the last good to 8%. The cores are frozen, so their polarisation is left out. The atoms described are any H, any hydroxyl's O, the nearest metal to any H on metal and, where electrons are trapped, the nearby metal or pair of metals whose spheres gain most s electrons in r²SCAN. Beside an H, those must also match the metals that hold the electrons in our DFT code. If that leaves no O or no metal, the most changed one is added, which is that within 4 Å whose 1s level the defect moves most, up or down. In, Ga and Zn count as bonded to O within 2.65, 2.35 and 2.5 Å, and to H within 2.45, 2.2 and 2.25, and H to O within 1.3.", "film's_making": "The film is modelled by 7 cubic, periodic and stoichiometric cells of 174 atoms, with no surface and no hydrogen of their own. A learned potential cooled each from a melt, at 30 K/ps from 1,900 to 700 K, at no pressure. Most compositions were cooled more slowly, but those like this one then tend to crystallise. 1 more of this film's cells was dropped for beginning to crystallise. r²SCAN relaxed the cells to zero pressure, though a cube keeps a shear stress of about 1 GPa, and aged them: it put a vacancy (neutral, and +2) or a proton at each O, or a hydride beside each metal atom, relaxed, undid that and relaxed again, and kept any form that was over 0.04 eV lower with no O–O or metal–metal bond. A wider search can still find lower ones. A sputtered or ALD film isn't made so, and its structure may differ.", "known_errors": "Against PySCF's r²SCAN with all electrons in 11 small molecules, the gradients at In, Ga and Zn were on average 10 to 12% too small with the usual potentials, and 2 to 4% with semicore ones, which free the next s and p shells. With either they were about 4% too small at O, and 3% too large at H. In four cells of amorphous InGaZnO₄, semicore potentials raised In's by 10%, Ga's by 9% and Zn's by 4%. No value here is corrected for that. In five defects' cells with the usual potentials, a cutoff of 600 eV or four k-points moved an element's in r²SCAN by under 1% on average. No larger cell was tried, and no second code has repeated a film.", "lab_check": "Against seven measured couplings of Zn, Ga and O in crystalline oxides and hydroxides, r²SCAN's median miss was 20%, which misses our bar of 15%, LAK's 20% and HSE06's 18%. r²SCAN's were 20 to 26% too small at three Ga, 43% at the one Zn, and up to 17% too large at three O. With semicore potentials, which we tried afterwards, its median miss was 18%. We found none at In or H, or in a film.", "series": "Quadrupole couplings: oxygen vacancies in amorphous In–Zn oxide (In:Zn = 5:1)", "cell": {"name": "cell 4, site 76", "atoms_with_no_defect": "In60 Zn12 O102", "side_Å": 13.25, "film's_density_g/cm³": 6.63}, "charge": "+2", "metals_about_the_vacant_site_in_the_perfect_film": "In3", "atoms_within_4_Å_of_the_defect_or_described_below,_by_their_numbers_in_this_cell,_xyz_in_Å": "the vacant site: 0.00 0.00 0.00; In 8: 1.95 -1.03 -0.08; In 7: -0.02 1.58 1.86; O 141: 1.43 1.97 0.46; O 90: -1.38 -0.05 2.28; In 35: -2.04 -1.00 -1.44; O 142: -1.30 -2.43 -0.08; O 170: 1.02 -2.38 1.21; Zn 64: -0.80 -1.91 1.98; O 88: -1.66 0.91 -2.18; O 73: 0.00 -1.19 -2.75; O 163: -1.79 2.34 0.76; O 81: 2.53 -0.03 -1.83; O 80: 1.71 0.54 2.75; In 21: -1.49 2.80 -1.27; O 99: -3.46 -0.83 0.29; O 172: 0.46 2.99 -2.04; O 166: 2.10 -2.75 -1.31; In 46: -3.35 0.96 1.50; O 104: 3.70 -0.46 0.89; In 32: 0.34 -3.84 -0.27; In 28: 3.21 1.58 1.54; Zn 68: 1.41 3.68 -0.41", "nuclei": [{"nucleus": "¹⁷O of atom 141", "is": "the most changed O within 4 Å", "neighbours_(and_how_many_O_each_metal_has)": "Zn at 1.92 Å (4 O), In at 2.05 Å (5 O), In at 2.12 Å (5 O)", "from_the_defect_Å": 2.47, "in_the_perfect_film": "Zn at 1.85 Å (4 O), In at 2.04 Å (5 O), In at 2.04 Å (6 O)", "moved_from_there_Å": 0.59, "in_the_perfect_film_in_r²SCAN": {"C_Q_MHz": 5.06, "η": 0.18}, "C_Q_MHz": {"r²SCAN": 2.77, "LAK": 2.47, "HSE06": 2.96}, "η": {"r²SCAN": 0.89, "LAK": 0.98, "HSE06": 0.89}}, {"nucleus": "¹¹⁵In of atom 8", "is": "the most changed metal within 4 Å", "neighbours": "O at 2.07, 2.09, 2.09 and 2.12 Å; nearest metal In at 3.21 Å", "from_the_defect_Å": 2.21, "in_the_perfect_film": "O at 2.04, 2.11, 2.15, 2.16 and 2.29 Å; nearest metal Zn at 3.12 Å", "moved_from_there_Å": 0.23, "in_the_perfect_film_in_r²SCAN": {"C_Q_MHz": -192, "η": 0.71}, "C_Q_MHz": {"r²SCAN": 367, "LAK": 360, "HSE06": 393}, "η": {"r²SCAN": 0.4, "LAK": 0.41, "HSE06": 0.42}}], "other_atoms_within_4_Å": {"columns": "the atom (and its neighbours), its distance from the defect in Å, C_Q in MHz in the perfect film in r²SCAN, the same here in r²SCAN, LAK and HSE06, and η here in r²SCAN", "rows": ["In 7 (5 O, was 6 O) 2.44 -192 -299 -295 -317 0.68", "O 90 (In3Zn) 2.66 2.43 -0.79 -0.71 -0.80 0.29", "In 35 (6 O) 2.70 -242 -250 -248 -263 0.28", "O 142 (In3Zn) 2.76 2.77 2.80 2.65 2.97 0.76", "O 170 (In2Zn2) 2.86 -1.43 -4.22 -4.10 -4.36 0.10", "Zn 64 (5 O) 2.87 16.6 12.4 12.8 12.8 0.53", "O 88 (In4) 2.89 1.69 2.96 2.79 3.07 0.81", "O 73 (In4) 2.99 1.93 1.70 1.57 1.78 0.58", "O 163 (In4) 3.04 -2.55 -1.88 -1.73 -2.05 0.63", "O 81 (In3, was In3Zn) 3.12 2.94 -4.17 -3.83 -4.46 0.96", "O 80 (In3) 3.29 4.72 4.56 4.13 4.92 0.55", "In 21 (5 O) 3.41 -136 90 90 96 0.71", "O 99 (In4) 3.57 2.35 2.26 2.23 2.31 0.87", "O 172 (In3Zn, was In2Zn) 3.65 3.33 3.54 3.36 3.73 0.66", "O 166 (In4) 3.70 1.89 1.43 1.25 1.59 0.50", "In 46 (5 O) 3.80 137 120 118 127 0.41", "O 104 (In3Zn) 3.83 2.56 2.21 2.08 2.38 0.52", "In 32 (6 O) 3.86 216 195 193 205 0.75", "In 28 (5 O) 3.90 94 209 206 222 0.17", "Zn 68 (4 O) 3.96 24.3 20.7 21.1 21.0 0.65"]}, "run_times": ["r²SCAN ground state, with core levels and field gradients, in VASP, 2 runs (173 to 174 atoms): 573 to 692 s each on 16 vCPUs (AMD EPYC, Intel Xeon).", "LAK ground state, with core levels and field gradients, in VASP (173 atoms): 512 s on 16 vCPUs (AMD EPYC).", "HSE06 ground state, with core levels and field gradients, in VASP (173 atoms): 2,540 s on 16 vCPUs (Intel Xeon)."]}